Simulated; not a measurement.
{"formula": "Cu2Au4Zn5", "space_group": "P2/m", "property": "optical response and colour of a metal", "method": {"name": "r²SCAN", "program": "dft", "known_error": "In our tests on 21 metals, its reflectance near 633 nm missed the measured one by 4 percentage points in the median, but by 19 to 28 in copper, TiN and AuAl₂, and in an earlier test by 38 in VN."}, "notes": ["The spectrum is that of independent particles, without local fields or spin–orbit coupling. The free electrons' damping isn't calculated, but taken as 0.1 eV. The transitions between bands are smeared by 0.1 eV, and their lifetimes, which would smooth peaks and dips, are left out.", "A reflectance is a flat surface's at normal incidence, and the colour is that of its mirror reflection in daylight. They and ε are means over polarisations. The film is free-standing and has that mean ε, and the sunlight is AM1.5G. The sphere is far smaller than the wavelength, and a value for a range is a mean over photon energy.", "r²SCAN puts the filled d bands of Au too high, so any transitions from them begin too low, in a true metal by some tenths of an eV.", "The lowest plasmon is taken as the first energy at which ε₁ rises through zero with an ε₂ under 2, or under 5 if that zero is sharp. The strongest peak of energy loss can lie far higher. Over 8 eV ε₁ often grazes zero, so the plasmon can be many eV wide, and another zero could have counted. Its energy hasn't been tested against measurement."], "structure": {"cell": {"a": 7.05, "b": 2.813, "c": 8.483, "beta": 90.26}, "sites": [["Cu", "2m", 0.4235, 0, 0.3709], ["Au", "2n", 0.2465, 0.5, 0.6059], ["Au", "2n", 0.2763, 0.5, 0.1269], ["Zn", "1a", 0, 0, 0], ["Zn", "2m", 0.0705, 0, 0.348], ["Zn", "2m", 0.3703, 0, 0.8652]], "relaxed_in": "r²SCAN", "starting_structure": "a calculated one from the Alexandria database"}, "values": {"unscreened_plasma_energy_of_free_electrons_eV": 6.86, "least_unscreened_plasma_energy_over_polarisations_eV": 6.17, "polarisation_of_plasmon_and_onset": "in the direction in which the crystal conducts best", "lowest_plasmon_eV": 11.04, "interband_onset_eV": null, "reflectance_percent": {"450 nm": 64, "550 nm": 68, "633 nm": 66, "650 nm": 66}, "permittivity_at_633_nm": {"ε1": -8.9, "ε2": 17}, "interband_ε2": {"0.5 eV": 79, "0.75 eV": 41, "1 eV": 26, "1.25 eV": 17, "1.5 eV": 15, "2 eV": 17, "3 eV": 9.4, "5 eV": 5.0}, "plasmonic_quality_−ε1/ε2_at_633_nm": 0.52, "colour_CIELAB": {"L*": 85, "a*": -1, "b*": 2, "C*": 2}, "sunlight_absorbed_by_an_opaque_piece_percent": 26, "daylight_through_a_10_nm_film_percent": 24, "width_of_hyperbolic_range_eV": 0.0, "absorption_of_a_small_sphere_in_water_um2_per_um3": {"400 to 700 nm": 17, "700 to 1350 nm": 4.5}, "mean_interband_ε2_from_800_to_2500_nm": 31}, "ground_state": {"method": "r²SCAN", "program": "dft", "energy_above_hull_meV_per_atom": 54, "magnetic_order": "none"}, "notes_on_the_results": {"notes": ["The free electrons' plasma energy is 6.86 eV (7.4 along b, 7.0 at 14° from a and 6.2 at 14° from c). The plasmon is given for light polarised in the direction in which the crystal conducts best. That polarisation's ε₁ first rises through zero at 1.64 eV, but with an ε₂ of 10 that is too damped to count as a plasmon. The lowest zero that is sharp, or has little loss, is the plasmon at 11.04 eV.", "For light polarised in the direction in which the crystal conducts best, the ε₂ of the transitions between bands is already over 1 at 0.3 eV, the lowest energy that is looked at, so no onset is given. A clear window, in which it stays under 1 just above the plasmon, is looked for only where the plasmon lies under 5 eV.", "At 633 nm, by axis, ε is −18 + 15i at 25° from a, −14 + 16i at 25° from c and 4.9 + 20i along b. Depending on the polarisation, the reflectance runs from 50 to 76%, a contrast of 25 points by the unrounded values.", "Between 0.5 and 5 eV, a small sphere of it in water absorbs with its most prominent peak at 1.54 eV, where its cross-section for each volume is 9.4 μm² per μm³ and ε is −4.1 + 7.9i for the polarisation that absorbs most. By 5 eV that cross-section has risen further, to 97. The sphere's plasmon needs ε₁ near −3.5 and a small ε₂.", "From 1.64 eV to 2.12 eV, ε₁ is negative for one polarisation and positive for another, and that is the widest of several such stretches. But to count as hyperbolic it has to be larger in size than ε₂ in both, and no such range is 0.05 eV wide. Within that stretch it comes nearest at 1.88 eV, where ε is −19 + 15i at 22° from a and 4.7 + 17i along b."]}, "run_times": {"this_property": ["r²SCAN single point with independent-particle optics (11 atoms, 360 k-points, 180-point k-mesh for the optics, 143 bands, k·p interpolation between the k-points): 51 s on 16 vCPUs (AMD EPYC)."]}}